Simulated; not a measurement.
{"formula": "Ni2ZrAl", "space_group": "Fm-3m", "property": "relaxed structure and ground state", "method": {"name": "revPBE", "program": "dft", "in_general": "The crystal is relaxed with density functional theory in a plane-wave PAW code, using revPBE, a GGA functional, with spin. DFT starts from a learned potential's guess (PET-MAD or PET-OMat) where that lies near the starting structure, and from the starting structure too where the guess goes far. A few collinear magnetic orders are tried wherever a moment survives, and the relaxation keeps the starting symmetry unless such an order lowers it. All this is at 0 K, for perfectly ordered crystals, without zero-point energy, spin–orbit coupling, a Hubbard U or long-range dispersion forces."}, "structure": {"cell": {"a": 6.163}, "sites": [["Ni", "8c", 0.25, 0.25, 0.25], ["Zr", "4a", 0, 0, 0], ["Al", "4b", 0.5, 0.5, 0.5]], "relaxed_in": "revPBE", "starting_structure": "a calculated one from the Materials Project", "before_relaxation": {"space_group": "Fm-3m", "cell": {"a": 6.08}, "sites": [["Ni", "8c", 0.25, 0.25, 0.25], ["Zr", "4a", 0, 0, 0], ["Al", "4b", 0.5, 0.5, 0.5]]}}, "values": {"volume_Å3_per_atom": 14.63, "density_g_per_cm3": 6.69, "formation_energy_eV_per_atom": -0.603, "band_gap_eV": 0.0, "magnetic_order": "none"}, "notes_on_the_results": {"notes": ["Relaxed Ni₂ZrAl: space group Fm-3m, 4 atoms in the primitive cell, 14.63 Å³ per atom, 6.69 g/cm³", "Neighbours: Ni has 4 Zr at 2.67 Å, 4 Al at 2.67 Å and 6 Ni at 3.08 Å. Zr has 8 Ni at 2.67 Å and 6 Al at 3.08 Å. Al has 8 Ni at 2.67 Å and 6 Zr at 3.08 Å.", "Formation energy: −0.603 eV per atom, from ferromagnetic fcc Ni (space group Fm-3m), hcp Zr (space group P6_3/mmc) and fcc Al (space group Fm-3m).", "Magnetism: no moments. No lower state came from starting with parallel or opposed spins.", "Band gap (revPBE): none, so it is a metal. The density of states at the Fermi level, averaged over about 0.1 eV, is 0.85 per eV per atom."]}, "run_times": {"this_calculation": ["revPBE single point, 15 runs: from 3 s (4 atoms, 8×8×8 k-mesh, spin-polarised, light settings) to 7 s (8 atoms, 256 k-points, spin-polarised, light settings) on 4 vCPUs (AMD EPYC), summing to 78 s.", "revPBE relaxation, 2 runs (4 atoms): 6 s (9×9×9 k-mesh, 5 steps) and 6 s (15×15×15 k-mesh, 4 steps) on 4 vCPUs (AMD EPYC).", "revPBE single point with band energies (4 atoms, 9×9×9 k-mesh, bands at 132 k-points): 5 s on 4 vCPUs (AMD EPYC).", "Together these used 6.3 vCPU-minutes."]}}